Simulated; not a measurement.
{"formula": "Bi3FeMo2O12", "space_group": "C2/c", "property": "the electronic and static permittivities, Born charges and optical vibrations at Γ", "method": {"name": "the dielectric response, starting from the crystal as relaxed in RPBE", "program": "our DFT code", "run_in": "RPBE", "as_run": ["Our DFT code calculated the response to a field and the vibrations at Γ by perturbation theory in RPBE, for the relaxed crystal, in its magnetic order and averaged over that order's domains."], "by_quantity": ["birefringence: RPBE, of the electrons alone, at long wavelengths; in size", "refractive index: RPBE, of the electrons alone, at long wavelengths"], "in_general": "Perturbation theory gives the electronic permittivity and, except in most magnets, the Born charges. Where it can't take the ground state's functional, another stands in. Harmonic vibrations give the ions' part. Against measurements, r²SCAN's electronic permittivity was typically 5% off (HSE06's 2%), at worst 31% high or 66% low, and the top frequency 3%. Across 120 crystals, r²SCAN's static permittivity was typically 4% off below 20, and 21% above. Our DFT code gives the electrons' response and force constants. A repeat uses VASP. Our own scripts take slopes where runs give only forces or Berry phases, impose symmetry and sum rules, find the modes, and apply Gonze and Lee's formulas."}, "notes": ["Our DFT code calculated the response to a field and the vibrations at Γ by perturbation theory in RPBE, for the relaxed crystal, in its magnetic order and averaged over that order's domains."], "caution": "Some of these results are doubtful; see the notes after them.", "values": {"electronic_permittivity": 5.67, "static_permittivity": 43.7, "refractive_index": 2.382, "birefringence": 0.198, "lowest_optical_vibration_at_Γ_in_cm⁻¹": 28, "highest_vibration_at_Γ_without_the_longitudinal_shift_in_cm⁻¹": 884, "highest_vibration_at_Γ_with_the_longitudinal_shift_in_cm⁻¹": 890}, "structure": {"cell": {"a": 17.281, "b": 12.267, "c": 5.414, "beta": 107.47}, "sites": [["Bi", "4e", 0, 0.17, 0.25], ["Bi", "8f", 0.1518, 0.3931, 0.4064], ["Fe", "4e", 0, 0.6163, 0.25], ["Mo", "8f", 0.1701, 0.1323, 0.9371], ["O", "8f", 0.0481, 0.3048, 0.5233], ["O", "8f", 0.0882, 0.458, -0.0007], ["O", "8f", 0.0943, 0.0544, 0.7227], ["O", "8f", 0.1175, 0.2117, 0.1285], ["O", "8f", 0.2141, 0.2118, 0.7422], ["O", "8f", 0.2491, 0.0482, 0.1452]], "relaxed_in": "RPBE", "starting_structure": "a calculated one from the Materials Project"}, "notes_on_the_results": {"notes": ["Electronic permittivity ε∞, with the ions held: 5.12 along b, and from 5.85 to 6.05 in the plane of a and c, with a mean of 5.67. Well below the gap and above the vibrations, the mean gives a refractive index of 2.382, and the birefringence is 0.198. In RPBE, whose gaps are usually too narrow, the least direct gap is only 1.49 eV, and spin–orbit coupling is left out, so the index and the figures that follow from it may be far off.", "Born charges in e, as means over directions, with their range over an element's sites: Bi +4.80 to +4.87, Fe +3.30, Mo +4.89, O −2.68 to −1.79.", "Static permittivity, with the ions free and the cell held: 44.6 along b, and from 32.1 to 54.4 in the plane of a and c, with a mean of 43.7. Of the 38.0 that the ions add to the mean, 10.8 comes from the vibration at 45 cm⁻¹ (kinetic energy 37% Mo, 34% Bi and 29% O), 9.27 from that at 43 cm⁻¹ (47% Bi, 32% O and 21% Mo) and 3.54 from that at 56 cm⁻¹ (63% Bi, 22% Mo and 15% O). The polar vibrations' mean frequency, weighted by what each adds and taken over inverse squares, is 55 cm⁻¹.", "Optical vibrations at Γ, without the longitudinal shift, run from 28 to 884 cm⁻¹, and number 105. The lowest one's kinetic energy is 91% Bi, and the highest one's 88% O and 12% Mo. With the field that a long polar wave brings, the highest frequency in any direction is 890 cm⁻¹."], "on_the_method": {"caveats": ["In RPBE, whose gaps are usually too narrow, the least direct gap is only 1.49 eV, and spin–orbit coupling is left out, so the index and the figures that follow from it may be far off."]}}, "run_times": {"this_calculation": ["Our DFT code, RPBE DFPT Γ-point phonons, permittivity and Born charges with their ground state (72 atoms, 3×3×3 k-mesh, 4×4×4 k-mesh for the field's response in a reduced basis, spin-polarised): 10 h on 32 vCPUs (AMD EPYC)."]}}